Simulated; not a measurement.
{"formula": "NH4CdPO4·H2O", "space_group": "Pnma", "property": "orbital make-up of the electronic states", "method": {"name": "r²SCAN+rVV10, with Löwdin's projections of the states", "program": "our DFT code", "known_error": "In our tests on 61 crystals, our DFT code and VASP agreed within 0.05 eV on a centre and 1 point on a share nine times in ten, but another choice of orbitals often changes a share by 10 to 60% of itself, and typically moves a centre by 0.1 eV, or by 0.3 for an early metal's d and 0.7 for a metal's p."}, "notes": ["Our DFT code projects the states on free atoms' orbitals, made orthogonal by Löwdin's method, and our own script averages over energy, so counts and shares are approximate.", "A shell's centre is the mean energy of the middle 80% of its filled states, over all its element's atoms, and its marks are the means around their 10% and 90% points. Its count includes its share of the bonds, so a formally empty shell has one too.", "What a shell has below the lowest energy that is counted, as in the 2s bands of N, O and F, is left out, so its count can be short.", "In our tests against measurement (in arXiv:1505.05245 and arXiv:2007.11150), r²SCAN put the d states of Zn and Cd 1.6 to 3.2 eV too high.", "Energies are from the valence-band top, and states are counted down to −12 eV, or −17 for Cd 4d. A shell may have gaps between its marks, so its centre is a mean and needn't be a level. Weight in a distant band can pull a mark far out, and the centre too.", "The shares of the highest filled and the lowest empty state are means over any states that are degenerate with them. Those within 0.3 eV can differ, since a flatter band nearby can outweigh that state.", "The remaining notes are on the crystal's structure and ground state.", "The gap in r²SCAN+rVV10 is typically 20 to 30% too narrow, by our tests."], "caution": "Some of these results are doubtful; see the notes after them.", "structure": {"cell": {"a": 17.821, "b": 5.782, "c": 4.915}, "sites": [["N", "4c", 0.0131, 0.25, 0.247], ["H", "4c", 0.4816, 0.25, 0.0735], ["H", "4c", 0.4791, 0.25, 0.4261], ["H", "8d", 0.0456, 0.1034, 0.2451], ["H", "8d", 0.1479, 0.1161, 0.8212], ["Cd", "4c", 0.235, 0.25, 0.3682], ["P", "4c", 0.3547, 0.25, 0.79], ["O", "4c", 0.1412, 0.25, 0.7015], ["O", "4c", 0.335, 0.25, 0.0905], ["O", "4c", 0.4404, 0.25, 0.7521], ["O", "8d", 0.1796, 0.5356, 0.141]], "relaxed_in": "r²SCAN+rVV10", "starting_structure": "a calculated one from the Materials Project"}, "values": {"filled_shells": {"N 2p": {"electrons_per_atom": 4.2, "centre_eV": -7.23, "lower_mark_eV": -7.8, "upper_mark_eV": -4.8}, "H 1s": {"electrons_per_atom": 0.4, "centre_eV": -7.35, "lower_mark_eV": -7.9, "upper_mark_eV": -5.8}, "Cd 4d": {"electrons_per_atom": 9.9, "centre_eV": -5.98, "lower_mark_eV": -6.9, "upper_mark_eV": -3.8}, "P 3p": {"electrons_per_atom": 1.1, "centre_eV": -4.63, "lower_mark_eV": -6.8, "upper_mark_eV": -2.5}, "O 2p": {"electrons_per_atom": 5.1, "centre_eV": -2.86, "lower_mark_eV": -6.9, "upper_mark_eV": -0.4}}, "shares_within_0.3_eV_of_the_valence_band_top_percent": {"O 2p": 92, "Cd 4d": 6, "N 2p": 1, "the rest": 1}, "shares_within_0.3_eV_of_the_conduction_band_bottom_percent": {"H 1s": 18, "O 2p": 7, "the rest": 75}, "shares_of_the_highest_filled_state_percent": {"O 2p": 90, "Cd 4d": 9, "the rest": 1}, "shares_of_the_lowest_empty_state_percent": {"H 1s": 19, "O 2p": 5, "the rest": 76}}, "ground_state": {"method": "r²SCAN+rVV10", "program": "our DFT code", "energy_above_hull_meV_per_atom": 0, "magnetic_order": "none"}, "notes_on_the_results": {"notes": ["The rest of the states lies in shells that aren't named, such as most elements' outer s, or in no orbital, as between the atoms. At the conduction-band bottom it is so large that the named shells are a poor description. Most metals' empty p shells aren't projected on, so their neighbours' counts and shares take in part of that weight."]}, "run_times": {"this_property": ["Our DFT code, r²SCAN+rVV10 single point with density of states (56 atoms, 75 k-points, 440-point k-mesh for the density of states): 78 s on 16 vCPUs (AMD EPYC)."]}}